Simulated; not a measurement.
{"formula": "ScGa2MoO6", "space_group": "C2/c", "property": "lattice thermal conductivity", "of": {"temperature_K": 600}, "method": {"name": "the phonons' Boltzmann equation with three-phonon, four-phonon and isotope scattering but none by spins, and wave-like tunnelling between branches, on forces from r²SCAN+U", "program": "The DFT code, phono3py 4.13 and FourPhonon 1.3, with our own scripts for the force constants", "known_error": "In our test of r²SCAN near 300 K on 44 crystals that are bonded in three dimensions, it lay typically 13% above single crystals' measured values and 50% above polycrystals', and one in ten was off by a factor of 2. None of those was a metal or a magnet, or held hydrogen."}, "notes": ["The crystal is taken as perfectly ordered, and any mixing of its elements on one kind of site, as in a solid solution, would usually lower the conductivity, and greatly if their masses differ widely.", "The conductivity is a mean over directions, for the perfect lattice as it is at 0 K, whether or not that survives to this temperature.", "The force constants were fitted to the forces in 70 randomly displaced supercells, with Born charges found by perturbation theory with PBEsol+U, on the crystal as relaxed in that, with a U of 4.38 eV on Mo.", "The forces are those of the antiferromagnetic state that was calculated, at 0 K. Heat that the spins carry is left out, and so is their scattering of phonons. That scattering would lower the lattice's part, above all where the spins are disordered. In our test at 300 K, MnF₂, MnO and MnTe, and NiO and Fe₂O₃ with a U, came out at 0.7 to 1.4 times their measured conductivities, but Cr₂O₃ at 3.4 times.", "The strongest bonds set the cubic forces' share, which says little of a loosely held atom.", "The carriers' medians are weighted by the heat that each mode carries, and that of the free path needn't be the product of the other two. These medians follow whichever modes still carry the heat, so more scattering can raise them.", "Branches are counted from the lowest at each wavevector.", "The phonons' mesh has 350 wavevectors, and a listed mode's share of the heat is that of all its equivalent wavevectors together. The modes nearest Γ also stand for the longer waves that the mesh misses, so their shares, and those of the lowest frequencies, depend on the mesh.", "Tunnelling between branches is in the conductivity, and is left out of the shares of the heat and of the medians.", "The heat capacity and the diffusivity too are the vibrations' alone.", "Wavevectors q are in the reciprocal axes of the conventional cell.", "The remaining notes are on the crystal's structure and ground state.", "The gap in r²SCAN+U may be too narrow, but a U on Mo or W can also open a gap in a crystal that is really a metal.", "r²SCAN+U can choose the wrong magnetic order, or give one to a crystal that really has none."], "structure": {"cell": {"a": 9.707, "b": 9.162, "c": 5.419, "beta": 100.09}, "sites": [["Sc", "4e", 0, 0.0979, 0.25], ["Ga", "8f", 0.1907, 0.4101, 0.3021], ["Mo", "4e", 0, 0.729, 0.25], ["O", "8f", 0.1135, 0.0892, 0.6226], ["O", "8f", 0.1161, 0.2536, 0.1195], ["O", "8f", 0.1355, 0.4249, 0.6126]], "relaxed_in": "r²SCAN+U (U = 2.7 eV on Mo)", "starting_structure": "a calculated one from the Alexandria database"}, "values": {"conductivity_W_per_m_K": 9.4, "conductivity_by_axis_W_per_m_K": {"a": 7.4, "b": 8.9, "c": 12}, "isotopically_pure_conductivity_W_per_m_K": 9.5, "conductivity_in_100_nm_grains_W_per_m_K": 5.8, "conductivity_by_axis_within_one_100_nm_grain_W_per_m_K": {"a": 4.5, "b": 5.4, "c": 7.5}, "frequency_below_which_heat_is_carried_in_100_nm_grains_cm-1": {"50%": 87, "90%": 240}, "percent_of_heat_by_the_lowest_three_branches_in_100_nm_grains": 66, "lattice_thermal_diffusivity_mm2_per_s": 2.9, "isochoric_heat_capacity_MJ_per_m3_K": 3.21, "heat_carriers": {"median_free_path_nm": 60, "median_speed_km_per_s": 3.4, "median_lifetime_ps": 15, "percent_of_heat_capacity_that_carries_half_the_heat": 0.61}, "frequency_below_which_heat_is_carried_cm-1": {"50%": 68, "90%": 174}, "percent_of_heat_by_frequency_cm-1": {"0 to 50": 33, "50 to 100": 41, "100 to 150": 12, "150 to 200": 5, "200 to 250": 3, "250 to 300": 2, "over 300": 3}, "percent_of_heat_by_branch": {"1": 28, "2": 33, "3": 18, "4": 4, "5": 2, "6": 1, "7 to 60": 15}, "modes_that_carry_the_most_heat": [{"branch": 2, "at": "q = (0, 1/5, 0)", "equivalent_wavevectors": 2, "frequency_cm-1": 29, "speed_km_per_s": 4.0, "lifetime_ps": 100, "percent_of_heat": 3.2}, {"branch": 2, "at": "q = (0, 0, 1/7)", "equivalent_wavevectors": 2, "frequency_cm-1": 34, "speed_km_per_s": 3.9, "lifetime_ps": 84, "percent_of_heat": 3.0}, {"branch": 3, "at": "q = (1/5, 0, 0)", "equivalent_wavevectors": 2, "frequency_cm-1": 45, "speed_km_per_s": 6.4, "lifetime_ps": 33, "percent_of_heat": 2.4}, {"branch": 2, "at": "q = (0, 1/5, 1/7)", "equivalent_wavevectors": 4, "frequency_cm-1": 43, "speed_km_per_s": 3.7, "lifetime_ps": 45, "percent_of_heat": 2.3}, {"branch": 3, "at": "q = (0, 0, 1/7)", "equivalent_wavevectors": 2, "frequency_cm-1": 67, "speed_km_per_s": 7.2, "lifetime_ps": 18, "percent_of_heat": 2.2}, {"branch": 3, "at": "q = (0, 1/5, 1/7)", "equivalent_wavevectors": 4, "frequency_cm-1": 83, "speed_km_per_s": 6.7, "lifetime_ps": 13, "percent_of_heat": 2.1}, {"branch": 2, "at": "q = (1/5, 1/5, 0)", "equivalent_wavevectors": 4, "frequency_cm-1": 37, "speed_km_per_s": 3.7, "lifetime_ps": 46, "percent_of_heat": 2.1}, {"branch": 3, "at": "q = (0, 1/5, 0)", "equivalent_wavevectors": 2, "frequency_cm-1": 49, "speed_km_per_s": 6.6, "lifetime_ps": 24, "percent_of_heat": 2.0}], "heat_capacity_weighted_anharmonic_linewidth_percent_of_frequency": 1.8, "cubic_forces_at_classical_thermal_displacements_percent_of_harmonic": 23, "four_phonon_percent_of_heat_carrying_phonons_scattering": 7, "tunnelling_percent_of_conductivity": 6}, "ground_state": {"method": "r²SCAN+U", "program": "dft", "energy_above_hull_meV_per_atom": 13, "magnetic_order": "antiferromagnetic"}, "notes_on_the_results": {"notes": ["The conductivity would be 8% higher without four-phonon scattering, and unchanged in the relaxation-time approximation.", "Our own correction for the longest sound waves, which phono3py's mesh samples poorly, gives 16% of the conductivity.", "The grains' walls are taken to scatter every phonon. The conductivity in grains includes 0.53 W/(m K) of tunnelling, which was calculated again with the walls' scattering added to the modes' widths. The values by axis within one grain include tunnelling.", "Tunnelling isn't calculated again for the mean values without four-phonon scattering and with one isotope of each element, but is held at 0.53 W/(m K).", "By the fitted force constants, the lowest optical mode at Γ is 89 cm⁻¹, with 52% of its kinetic energy on Ga, 20% on Mo, 15% on O and 12% on Sc; and the lowest mode of the waves that double the cell, at q = (1/2, 1/2, 0), is 65 cm⁻¹, with 43% of its kinetic energy on Ga, 21% on Mo, 20% on O and 16% on Sc. A mode can be low because its atoms are heavy, so these shares needn't show which atom is held most loosely.", "A separate calculation of its harmonic spectrum, by frozen waves, found no imaginary mode at its own wavevectors."]}, "run_times": {"this_property": ["Drawing of randomly displaced supercells: 2 s on 4 vCPUs (AMD EPYC).", "r²SCAN+U single point, 74 runs (spin-polarised): from 10 s (60 atoms, 2×2×2 k-mesh) to 54 s (100 atoms, 2×2×2 k-mesh) on 16 vCPUs, summing to 34 min.", "PBEsol+U single point (20 atoms, 48 k-points, spin-polarised): 25 s on 4 vCPUs (AMD EPYC).", "PBEsol+U single point (20 atoms, 180 k-points, spin-polarised): 24 s on 16 vCPUs (Intel Xeon).", "PBEsol+U relaxation (20 atoms, 48 k-points, spin-polarised, 5 steps): 16 s on 16 vCPUs (AMD EPYC).", "PBEsol+U single point with band energies, 2 runs (20 atoms, 180 k-points, spin-polarised): 27 s (bands at 10 k-points) and 28 s (bands at 107 k-points) on 16 vCPUs (AMD EPYC).", "PBEsol+U DFPT permittivity and Born charges with their ground state (20 atoms, 64 k-points, further k-points of its own for the field's response, spin-polarised): 60 s on 16 vCPUs (AMD EPYC).", "phono3py and FourPhonon, phonon Boltzmann transport with three-phonon scattering and randomly sampled four-phonon processes, after a fit of force constants to given forces (20 atoms, 350 three-phonon q-points): 6.8 min on 16 vCPUs (AMD EPYC).", "Together these used 11 vCPU-hours."]}}